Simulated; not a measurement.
{"formula": "AgAuBi", "space_group": "F-43m", "property": "Mössbauer parameters", "of": {"nucleus": "197Au"}, "method": {"name": "r²SCAN", "program": "dft", "known_error": "In our tests on ten salts, and no alloy, its splittings missed the measured ones by 0.4 mm/s on average, and by as much where they were small."}, "notes": ["The parameters are for atoms at rest. They are calculated with harder PAW data than usual. Velocities are for the γ ray of 77.3 keV.", "The line was fitted to shifts from −1.47 to +2.45 mm/s, so one outside that range may be further off.", "The values leave out spin–orbit coupling."], "structure": {"cell": {"a": 6.622}, "sites": [["Ag", "4a", 0, 0, 0], ["Au", "4c", 0.25, 0.25, 0.25], ["Bi", "4b", 0.5, 0.5, 0.5]], "relaxed_in": "r²SCAN", "starting_structure": "a calculated one from the Alexandria database"}, "values": {"sites": {"Au": {"isomer_shift_mm_per_s": null, "quadrupole_splitting_mm_per_s": 0}}}, "ground_state": {"method": "r²SCAN", "program": "dft", "energy_above_hull_meV_per_atom": 71, "magnetic_order": "none"}, "notes_on_the_results": {"notes": ["At Au the isomer shift comes out as +2.85 mm/s.", "By Löwdin's projections, Au's d orbitals hold 9.70 electrons. These counts move charge from anions to cations, so they compare only between sites with like neighbours, and to about 0.03 electron.", "The isomer shift is against a source in Pt, from the density at the nucleus by a straight line that is fitted to the measured shifts of 12 sites. It misses those by nearly a fifth of their range, so the shift isn't given as a value."]}, "run_times": {"this_property": ["r²SCAN single point with electric field gradients, 2 runs (3 atoms, 800 eV cutoff): 35 s (5,488 k-points) and 67 s (24×24×24 k-mesh) on 4 vCPUs (Intel Xeon).", "r²SCAN single point (3 atoms, 14×14×14 k-mesh): 13 s on 4 vCPUs (Intel Xeon).", "Together these used 7.7 vCPU-minutes."]}}